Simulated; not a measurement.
{"material": "amorphous Ta₇₄Te₂₆ oxide", "nominal_atomic_percent": {"O": 70.33, "Ta": 21.96, "Te": 7.72}, "how_its_cells_were_made": "The learned potential PET-MAD-S 1.6 cooled 6 melts of about 100 atoms (starting temperature 4000 to 4400 K) at 88 to 96 K/ps, with its pressure corrected to DFT's, to 45% of their starting temperature, and then to 300 K in a few ps. VASP, in r²SCAN+rVV10 without spin, then relaxed each glass's atoms and volume at 0 K. Springs kept the hot anions from pairing. So fast a quench leaves more disorder than a real glass has, and the composition may really crystallise or unmix.", "cell": "Number 5 of 6. One cell's values scatter about the glass's.", "atoms_in_the_cell": {"O": 71, "Ta": 22, "Te": 8}, "structure": {"method": "A learned potential's quench, last relaxed in r²SCAN+rVV10 by our DFT code.", "cubic_cell_side_angstrom": 11.394, "positions_angstrom": {"O": [[10.83, 6.24, 3.64], [5.93, 4.03, 4.65], [2.16, 7.19, 4.57], [0.94, 6.07, 9.52], [5.37, 11.05, 5.23], [4.61, 4.23, 1.24], [5.37, 2.34, 6.83], [3.72, 4.89, 5.7], [5.13, 8.03, 0.31], [6.06, 10.05, 10.33], [2.43, 2.19, 5.59], [1.87, 10.05, 5.56], [10.85, 8.59, 4.64], [5.38, 6.47, 2.7], [9.97, 5.45, 0.36], [5.7, 11.37, 7.92], [8.06, 1.38, 6.84], [2.59, 10.45, 0.55], [8.68, 10.28, 5.46], [9.3, 2.77, 9.06], [5.99, 6.05, 6.8], [9.26, 9.58, 2.7], [10.24, 7.36, 10.18], [6.67, 8.61, 6.75], [1.24, 0.6, 10.12], [9.51, 4.23, 2.53], [0.12, 2.51, 11.18], [10.51, 11.35, 8.56], [3.22, 6.64, 7.61], [4.42, 4.35, 8.26], [3.45, 3.23, 3.42], [9.25, 0.73, 10.77], [8.4, 7.54, 4.54], [5.15, 11.0, 1.33], [4.52, 7.53, 5.24], [5.53, 7.61, 9.02], [7.3, 3.94, 7.5], [0.95, 5.08, 0.66], [11.19, 7.87, 1.61], [3.34, 9.63, 9.74], [0.37, 2.38, 8.21], [9.53, 8.12, 7.45], [4.12, 9.4, 7.11], [9.75, 5.42, 8.1], [6.67, 5.84, 0.11], [8.47, 6.79, 2.03], [3.12, 6.63, 1.84], [8.88, 3.3, 0.32], [10.8, 2.75, 5.12], [5.0, 9.24, 3.21], [2.48, 3.49, 10.06], [1.77, 4.38, 7.46], [0.48, 8.74, 8.75], [0.08, 10.19, 11.31], [2.41, 1.88, 1.4], [9.17, 4.81, 5.41], [3.66, 5.92, 10.51], [3.98, 1.02, 10.5], [0.53, 10.32, 2.94], [7.27, 11.14, 3.3], [2.47, 8.82, 2.74], [7.03, 4.01, 2.12], [0.28, 0.84, 6.15], [9.28, 1.16, 2.06], [1.54, 8.14, 11.19], [0.62, 6.81, 6.85], [3.49, 0.38, 3.51], [0.4, 3.44, 2.7], [5.66, 1.73, 2.84], [1.72, 10.83, 8.05], [0.92, 4.59, 5.18]], "Ta": [[5.38, 4.32, 6.47], [5.33, 3.51, 2.93], [2.89, 5.07, 9.0], [0.87, 2.78, 6.37], [4.54, 6.06, 0.81], [9.74, 7.69, 3.12], [4.36, 10.64, 11.07], [10.65, 1.58, 9.54], [0.24, 6.7, 11.27], [4.07, 7.63, 3.39], [10.85, 7.0, 8.35], [8.1, 5.16, 1.12], [2.09, 5.87, 6.01], [1.47, 9.92, 9.82], [2.3, 1.89, 10.97], [5.33, 11.15, 3.26], [10.5, 4.4, 4.15], [8.36, 8.58, 6.06], [1.24, 8.98, 4.27], [4.96, 7.66, 7.11], [1.06, 9.48, 1.31], [10.97, 3.85, 1.09]], "Te": [[0.15, 10.63, 7.04], [8.16, 1.55, 0.62], [6.72, 1.68, 8.02], [9.11, 11.19, 3.68], [9.16, 3.79, 7.23], [6.53, 8.19, 10.47], [2.23, 1.81, 3.44], [4.23, 11.22, 6.71]]}}, "density": {"method": "The volume that VASP's r²SCAN+rVV10 gave after the learned potential's quench.", "known_error": "It was 4% from the measured density (root mean square) in 45 oxide glasses and dense films.", "g_per_cm3": 6.89}, "thermal_conductivity": {"method": "Calculated by the harmonic theory of Allen and Feldman, in r²SCAN+rVV10 without spin, by our plane-wave PAW DFT code. That relaxed the cell's atoms again at its volume, to 0.003 eV/Å, and found its force constants by perturbation theory, at 500 eV and Γ. They were interpolated to 4×4×4 wavevectors, with the long-ranged forces of the Born charges. A mode's diffusivity sums its couplings to the others by the heat flux, and we gave that sum's delta function a Gaussian's standard deviation of 1 meV, which is four spacings of the lower half of the modes. The modes have Bose–Einstein statistics, and the structure is frozen at every temperature. Anharmonicity, the long free paths of sound waves, any electrons' heat and a film's interfaces are left out.", "known_error": "It usually reads low, and it failed its check on films. For about 55 bulk oxide glasses at room temperature, it gave a median 0.8 of the measured value, and 0.65 to 1.1 for eight in ten. About a quarter of those were measured as diffusivities, which we multiplied by our own heat capacities. For 19 oxide and nitride films the median was 0.8 too, but that range was 0.5 to 1.6, and it predicted the changes between one laboratory's films no better than assuming none. In–Zn and In–Ga–Zn oxides read 0.45 to 0.75, and no oxide of Hf or Zr could be checked. Other temperatures are nearly unchecked, and the cold values can be much lower still, as Si₃N₄'s was at 100 K.", "at_300_k_w_per_m_k": 0.601, "along_x_y_and_z_at_300_k_w_per_m_k": [0.503, 0.611, 0.689], "by_temperature_w_per_m_k": {"100 K": 0.321, "150 K": 0.43, "200 K": 0.506, "250 K": 0.561, "300 K": 0.601, "400 K": 0.653, "500 K": 0.684, "600 K": 0.703}}, "dielectric_response": {"method": "Perturbation theory in r²SCAN+rVV10 by our DFT code, on a shifted 2×2×2 mesh, with the ions' part from the harmonic modes at Γ. One soft mode can dominate that part in a cell.", "known_error": "These weren't themselves checked against measurements. In 356 oxide cells both constants were a median 2% above those of a method in VASP, whose static constant erred by about 25% against measured oxides. That one was 1.6 to 1.8 times too high for five of nine films with much La or Zr, and only 0.4 to 0.6 of the four highest measured constants, those of Nb₂O₅, SrTa₂O₆, LaLuO₃ and a bismuth borate.", "electronic_dielectric_constant": 4.27, "static_dielectric_constant": 20.0, "mean_born_charges_e": {"O": -2.43, "Ta": 6.23, "Te": 4.39}}, "run_times": ["r²SCAN+rVV10 relaxation, perturbation theory with a field and Allen–Feldman sums in our DFT code (101 atoms): 659 s on 16 vCPUs (AMD EPYC)."]}